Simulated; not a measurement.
{"formula": "YSb", "space_group": "Fm-3m", "property": "the elastic constants, and the bulk, shear and Young's moduli, in a hybrid", "method": {"name": "small strains in a hybrid, starting from the crystal as relaxed in B3LYP", "program": "dft", "run_in": "B3LYP", "as_run": ["The DFT code strained the relaxed crystal in B3LYP. Its stresses are corrected for a coarse k-mesh by runs of r²SCAN. r²SCAN has next to no gap there, so that correction is rough. With unscreened exchange a metal's shear constants may be further off."], "in_general": "The crystal is strained slightly along each independent direction, in the hybrid that relaxed it and its own magnetic order. Each cell's atoms are relaxed on a coarse k-mesh, and r²SCAN's change of stress on a fine one corrects for that, except in a magnetic or correlated insulator, or where a strain nearly closes r²SCAN's gap. The moduli are Hill's means at 0 K. The DFT code relaxes the crystal and each strained cell's atoms, and gives the stresses. Our own scripts combine them and fit the constants."}, "caution": "Some of these results are doubtful; see the notes after them.", "structure": {"cell": {"a": 6.278}, "sites": [["Y", "4a", 0, 0, 0], ["Sb", "4b", 0.5, 0.5, 0.5]], "relaxed_in": "B3LYP", "starting_structure": "a measured one from the Crystallography Open Database"}, "values": {"bulk_modulus_in_GPa": 59, "shear_modulus_in_GPa": 40, "Young's_modulus_in_GPa": 98}, "notes_on_the_results": {"notes": ["The DFT code strained the relaxed crystal in B3LYP. Its stresses are corrected for a coarse k-mesh by runs of r²SCAN. r²SCAN has next to no gap there, so that correction is rough. With unscreened exchange a metal's shear constants may be further off.", "Elastic constants in GPa (atoms relaxed under strains of about 2%): C₁₁ = 135, C₁₂ = 21.2, C₄₄ = 31.5.", "A polycrystal, by Hill's mean: bulk modulus 59.3 GPa, shear modulus 40.0 GPa, Young's modulus 98.1 GPa, Poisson's ratio 0.22.", "With 1,000 k-points on the coarse mesh in place of 729, the bulk and shear moduli are 59.2 and 39.9 GPa, and single strains' stiffnesses move by up to 1%.", "Held at the hybrid's lattice and not its own, and with its atoms relaxed, r²SCAN gives a bulk modulus of 56.1 GPa and a shear modulus of 38.0 GPa."], "on_the_method": {"caveats": ["With 1,000 k-points on the coarse mesh in place of 729, the bulk and shear moduli are 59.2 and 39.9 GPa, and single strains' stiffnesses move by up to 1%."]}}, "run_times": {"this_calculation": ["r²SCAN relaxation in a fixed cell for the elastic constants (2 atoms, 19×19×19 k-mesh, 1 step): 8 s on 4 vCPUs (AMD EPYC).", "r²SCAN relaxation in a fixed cell for the elastic constants, 2 runs (2 atoms, 19×19×19 k-mesh, 1 step): 7 to 12 s each on 16 vCPUs.", "B3LYP relaxation in a fixed cell for the elastic constants, 2 runs (2 atoms, 9×9×9 k-mesh, 1 step): 28 s each on 16 vCPUs (AMD EPYC).", "r²SCAN single point for the elastic constants, 6 runs (2 atoms): from 2 s (10×10×10 k-mesh) to 15 s (19×19×19 k-mesh) on 4 vCPUs (AMD EPYC), summing to 39 s.", "B3LYP single point for the elastic constants, 2 runs (2 atoms, 10×10×10 k-mesh): 37 to 40 s each on 16 vCPUs (AMD EPYC).", "Together these used 44 vCPU-minutes."]}}